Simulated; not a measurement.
{"formula": "LiSrBO3", "space_group": "P2_1/c", "property": "the gap in a hybrid whose exact exchange follows the crystal's screening at every distance", "method": {"name": "a range-separated dielectric-dependent hybrid, starting from the crystal as relaxed in r²SCAN", "program": "dft", "run_in": "DD-RSH-CAM with spin–orbit coupling", "in_general": "DD-RSH-CAM (Chen et al., 2018, Phys. Rev. Materials 2, 073803) has full exact exchange at short range, and at long range a share 1/ε∞, by r²SCAN. Elements beyond Ni bring spin–orbit coupling, except beside some lanthanides. Zero-point motion is omitted. On 37 semiconductors without O or Cu, at measured cells, its mean error was 0.16 eV, and plain HSE06's 0.22. Many oxides' gaps are 0.5 to 1 eV too wide. The DFT code gives the permittivity, the screening and the levels. Our own scripts fit the range, and find the band edges, taking levels between the k-mesh's points from a like hybrid of shorter range."}, "notes": ["The DFT code calculated the crystal as relaxed in r²SCAN, with no atom moved, and made its orbitals self-consistent in the dielectric-dependent hybrid DD-RSH-CAM. Here its share of exact exchange falls from 100% at short range to 35.8% at long range, and the rest is PBE's. The share is half way down when two electrons are 0.34 Å apart."], "structure": {"cell": {"a": 6.478, "b": 6.699, "c": 7.682, "beta": 122.64}, "sites": [["Li", "4e", 0.0915, 0.0918, 0.1937], ["Sr", "4e", 0.3347, 0.6238, 0.135], ["B", "4e", 0.2359, 0.135, 0.9256], ["O", "4e", 0.0582, 0.1123, 0.7168], ["O", "4e", 0.2574, 0.5098, 0.5621], ["O", "4e", 0.3851, 0.1997, 0.4924]], "relaxed_in": "r²SCAN", "starting_structure": "a measured one from the Crystallography Open Database"}, "values": {"band_gap_by_DD-RSH-CAM_in_eV": 8.55, "excess_of_the_least_direct_gap_over_the_band_gap_by_DD-RSH-CAM_in_eV": 0.26, "electronic_permittivity_by_r²SCAN": 2.8, "inverse_range_of_the_screening_in_Å⁻¹": 1.41}, "notes_on_the_results": {"notes": ["The share at long range is the inverse of the electronic permittivity, which by perturbation theory in r²SCAN is 2.80, the mean of the principal values 2.65, 2.82 and 2.92.", "The inverse range, μ = 1.41 Å⁻¹, is fitted to the screening, as calculated at 1190 wavevectors in the random-phase approximation on r²SCAN's bands.", "Band gap in DD-RSH-CAM, with spin–orbit coupling: 8.55 eV, indirect, from the zone-boundary point k = (0.5, 0, 0) to Γ. The least direct gap is 8.81 eV, at a point near k = (0.02, 0, 0.06). Without the coupling the band gap is the same. The change that the coupling makes was found on a coarser k-mesh. Here k is in the reciprocal axes of the conventional cell."]}, "run_times": {"this_calculation": ["r²SCAN DFPT permittivity and Born charges with their ground state (24 atoms, 36 k-points, further k-points of its own for the field's response): 25 s on 16 vCPUs (Intel Xeon).", "RPA@r²SCAN dielectric matrix at one q-point with its ground state (24 atoms, 2 k-points, 1,171 empty bands, 150 eV screening cutoff): 13 s on 16 vCPUs (AMD EPYC).", "DD-RSH-CAM single point, 2 runs (24 atoms): 34 s (20 k-points) and 45 s (3×3×3 k-mesh) on 16 vCPUs (AMD EPYC).", "DD-RSH-CAM's screened stand-in single point with band energies, 2 runs (24 atoms): 84 s (20 k-points, bands at 7 k-points) and 2.0 min (3×3×3 k-mesh, bands at 8 k-points) on 16 vCPUs.", "r²SCAN+SOC single point with band energies (24 atoms, 3×3×3 k-mesh, with a search for the band edges over many further k-points): 16 s on 16 vCPUs (AMD EPYC).", "DD-RSH-CAM+SOC single point (24 atoms, 20 k-points): 6.2 min on 16 vCPUs (Intel Xeon).", "DD-RSH-CAM's screened stand-in+SOC single point with band energies (24 atoms, 20 k-points, bands at 2 k-points): 7.8 min on 16 vCPUs (Intel Xeon).", "Together these used 5.2 vCPU-hours."]}}